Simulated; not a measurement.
{"material": "amorphous SiO₂/largely crystalline HfO₂ with an oxide layer of 75% Gd and 25% Sr", "family": "dipole layers between amorphous silica and largely crystalline hafnia", "design": {"dopant": "Sr", "codopant": "Gd", "share": 75}, "added_cations_1e14_per_cm2": {"Gd": 5.44, "Sr": 1.81}, "method": "Learned potentials made this structure. NEP89 quenched the two films, and PET-MAD relaxed them, and then, with every mass set to 25 u, melted the middle of the stack at 5000 K, held it at 3200 K for 4.5 ps, cooled it to 1400 K in 9 ps and then to 100 K, and relaxed it. r²SCAN in VASP at 420 eV (PAW, Γ point, dipole correction) then relaxed it for up to 12 steps, towards 0.12 eV/Å. Atoms tagged 0 stayed where the potentials put them, and those tagged 2 moved as one body. A threshold shift is the vacuum step of a blank, which is the same stack with a layer of HfO₂, less this stack's. The learned potential is poor for open 4f shells, so it melted Y in place of Gd, and only the DFT relaxation tells the two apart. There Gd is trivalent, with its 4f electrons held in the core, so their levels are left out of the gap. Our DFT code has no PAW file of Eu, Gd or Yb with 4f in the core, so VASP calculated these cells. The undoped ones are our DFT code's.", "check_against_measurements": "This method missed its check: for six elements, differences between mean shifts were 0.32 V off, where 0.25 was allowed and predicting no change gives 0.44. That supports a large change's direction, and not its size. The other quantities are unchecked. Measured with Gd alone, in other stacks: about −0.35 V from a cap of unknown dose, though +0.11 V without the gate's silicon overlayer (Caraveo-Frescas et al., Applied Physics Letters, 2012). Measured with Sr alone, in other stacks: the most negative of five caps of unknown dose (Kirsch et al., Applied Physics Letters, 2008), whose shifts were 0.25 to 0.6 V in size (Sivasubramani et al., VLSI Symposium 2007).", "limits": "There is no silicon channel, gate metal or fixed charge, and the layer was put at the interface by hand. The potentials have no explicit long-range electrostatics. PET-MAD's energies favour large dipoles more than r²SCAN's do, so it probably exaggerates differences between layers. The slab's free faces can set its gap. The melt's height is fixed by an assumed volume for each oxide, which the added thickness mostly repeats.", "note": "This is one small glass. Its step scatters from glass to glass by 0.6 to 1.2 V, depending on the layer, so only the mean of many is a prediction. A state's shares are of its weight inside VASP's PAW spheres, and another division would give other shares.", "zero_of_the_shifts": "The blank only adds HfO₂ to HfO₂, which should shift nothing, yet its vacuum step lies 0.26 ± 0.05 V from that of the stack with no layer, for an unknown cause. So the zero of these shifts is unsure by about that much, and those from the blank were mostly more negative than the measured ones.", "threshold_shift_of_all_cells_V": {"mean": -0.618, "standard_error": 0.074, "cells": 128, "mean_from_the_stack_with_no_layer": -0.353}, "r2SCAN": {"vacuum_step_hafnia_less_silica_eV": -1.585, "slab_gap_eV": 3.462, "highest_filled_state_shares": {"O": 0.91, "Si": 0.0, "Hf": 0.03, "Gd": 0.05, "Sr": 0.01}, "lowest_empty_state_shares": {"O": 0.15, "Si": 0.0, "Hf": 0.84, "Gd": 0.01, "Sr": 0.0}, "threshold_shift_V": 0.817, "largest_force_left_eV_per_angstrom": 0.242, "dopants": {"Gd": {"effective_coordination_number": 5.38, "oxygen_bond_angstrom": 2.297, "share_of_its_oxygens_on_Si": 0.36, "share_of_its_oxygens_on_Hf": 0.6}, "Sr": {"effective_coordination_number": 5.15, "oxygen_bond_angstrom": 2.505, "share_of_its_oxygens_on_Si": 0.82, "share_of_its_oxygens_on_Hf": 0.09}}, "Si_O_Si_bridges": 43, "oxygens_on_one_Si": 10, "O_O_bonds": 0}, "structure_from_the_learned_potentials": {"cell_angstrom": [10.5, 10.5, 29.0], "elements": "O Si Si O O Si Si O O Si O O O O O O Si Si O O O O O Si O O O O O Si O O Si Si Si O O O O O Si O Si O O Si O Si O O O O O O Si Si Si O Si O Si O O O O O Si Si Si O O O O O Hf O O O O O Hf O Hf O Hf O O O O Hf O O O O O Hf O Hf Hf O Hf O O Hf Hf O O O O Hf O O Hf O O Hf Hf O Hf Hf O Hf Hf O O O Hf O O O O Hf O Hf O O Hf Hf O O O O O O O Gd O Sr Gd O Sr Gd Gd O O O O Gd O O Gd O O", "tags": "1000100101101101111100110000111110100111001011001001100111001011001001112222122121212212112222211222212112121122122112121111112121122112221111111111111111111111111", "positions_angstrom": [[10.42, 4.448, 9.654], [0.858, 0.258, 6.459], [0.683, 7.931, 6.111], [0.767, 7.976, 7.741], [4.994, 2.305, 11.41], [5.648, 7.048, 6.365], [1.409, 3.101, 6.524], [4.525, 6.095, 9.958], [6.904, 7.275, 5.313], [0.453, 2.225, 12.389], [8.575, 9.054, 11.692], [8.52, 2.298, 7.986], [4.388, 10.458, 10.138], [6.524, 0.07, 11.591], [2.857, 6.079, 7.83], [10.052, 3.598, 12.458], [9.937, 8.381, 11.119], [5.497, 1.016, 10.634], [9.821, 6.8, 10.935], [2.067, 9.342, 9.927], [10.346, 3.455, 6.266], [1.143, 9.414, 5.577], [1.553, 2.205, 13.563], [6.153, 7.696, 13.591], [4.306, 6.373, 5.709], [8.108, 4.556, 6.765], [7.948, 8.412, 7.398], [8.141, 2.042, 5.513], [6.428, 7.827, 11.944], [7.552, 2.507, 9.249], [8.213, 4.904, 11.259], [1.949, 6.796, 10.226], [2.15, 7.443, 11.695], [8.178, 8.204, 5.777], [7.033, 9.074, 11.082], [1.36, 10.481, 7.981], [1.685, 6.778, 5.583], [1.064, 2.345, 10.809], [6.737, 9.106, 9.48], [2.765, 0.406, 12.142], [8.206, 0.493, 6.067], [6.148, 6.028, 7.513], [8.536, 3.453, 11.952], [6.993, 0.261, 7.161], [7.188, 6.857, 14.541], [3.142, 9.87, 11.005], [1.627, 2.932, 8.111], [8.802, 3.104, 6.59], [10.058, 9.153, 9.71], [5.395, 8.51, 7.095], [6.852, 3.969, 9.016], [8.36, 2.444, 10.646], [0.774, 8.401, 12.085], [9.749, 0.4, 6.581], [2.838, 5.842, 6.236], [1.273, 3.466, 9.641], [9.311, 5.509, 10.18], [3.418, 8.45, 11.786], [6.639, 9.308, 7.83], [1.596, 1.596, 5.891], [3.51, 5.778, 13.84], [2.412, 4.269, 5.951], [2.335, 6.31, 12.808], [6.355, 1.444, 9.334], [9.667, 7.594, 5.587], [8.064, 9.692, 5.072], [3.067, 5.85, 9.448], [0.899, 9.18, 8.832], [7.376, 5.182, 8.082], [8.438, 6.033, 8.927], [5.645, 4.833, 16.518], [2.587, 4.348, 9.944], [4.551, 6.64, 22.117], [4.221, 8.39, 23.928], [3.072, 10.14, 23.502], [7.03, 4.89, 23.881], [8.375, 4.884, 19.688], [9.474, 8.393, 23.925], [7.072, 10.144, 21.922], [3.042, 1.66, 19.617], [0.408, 1.39, 22.395], [5.977, 9.994, 18.478], [5.665, 4.89, 22.403], [8.513, 8.281, 20.041], [3.075, 3.14, 23.499], [1.777, 4.896, 23.878], [0.589, 1.401, 20.328], [7.078, 6.634, 21.92], [6.177, 1.368, 20.248], [7.4, 9.934, 19.846], [4.548, 3.14, 22.109], [4.547, 10.143, 22.117], [9.8, 6.644, 22.112], [1.776, 1.39, 23.868], [9.473, 4.896, 23.928], [1.912, 10.202, 19.704], [5.999, 6.695, 18.266], [8.328, 6.641, 23.505], [5.663, 1.393, 22.407], [9.471, 1.386, 23.923], [8.327, 3.142, 23.51], [5.393, 3.15, 18.49], [1.823, 3.144, 21.915], [1.587, 3.13, 19.787], [4.659, 5.092, 18.366], [7.078, 3.141, 21.924], [3.447, 10.051, 18.281], [9.799, 3.144, 22.12], [8.667, 10.329, 18.423], [4.95, 10.154, 15.48], [9.793, 10.141, 22.107], [7.032, 8.39, 23.874], [9.706, 4.987, 18.162], [1.823, 10.138, 21.915], [1.827, 6.64, 21.915], [6.987, 3.267, 19.792], [7.379, 6.708, 19.814], [4.217, 1.395, 23.928], [4.636, 8.399, 18.655], [3.075, 6.64, 23.503], [3.362, 6.76, 18.121], [4.734, 1.138, 18.655], [1.926, 6.641, 19.731], [3.166, 8.328, 20.063], [0.59, 4.924, 20.29], [0.552, 8.592, 16.068], [0.414, 4.895, 22.401], [4.801, 6.803, 13.604], [1.78, 8.392, 23.872], [4.832, 8.432, 16.564], [0.709, 8.397, 20.093], [8.326, 10.14, 23.504], [7.029, 1.395, 23.883], [7.128, 6.186, 16.415], [5.962, 8.296, 20.302], [4.22, 4.886, 23.922], [0.412, 8.394, 22.397], [5.661, 8.392, 22.403], [0.783, 10.43, 18.123], [0.358, 3.297, 18.106], [5.822, 4.995, 20.19], [5.069, 1.305, 16.725], [3.152, 9.823, 14.968], [5.562, 1.336, 14.287], [8.335, 1.397, 15.635], [9.7, 1.407, 17.456], [0.612, 6.438, 18.154], [5.607, 4.818, 11.486], [7.675, 0.899, 13.567], [9.885, 1.015, 12.695], [1.016, 10.129, 13.982], [3.731, 2.132, 13.204], [6.727, 2.769, 16.279], [4.027, 4.322, 13.382], [8.42, 4.668, 16.529], [8.461, 6.848, 17.85], [8.002, 2.595, 18.251], [10.051, 8.534, 18.056], [7.476, 3.037, 13.061], [6.224, 9.231, 14.141], [2.567, 7.869, 16.168], [2.934, 5.983, 15.301], [3.0, 4.629, 19.414]]}, "structure_after_r2SCAN": {"cell_angstrom": [10.5, 10.5, 29.0], "elements": "O Si Si O O Si Si O O Si O O O O O O Si Si O O O O O Si O O O O O Si O O Si Si Si O O O O O Si O Si O O Si O Si O O O O O O Si Si Si O Si O Si O O O O O Si Si Si O O O O O Hf O O O O O Hf O Hf O Hf O O O O Hf O O O O O Hf O Hf Hf O Hf O O Hf Hf O O O O Hf O O Hf O O Hf Hf O Hf Hf O Hf Hf O O O Hf O O O O Hf O Hf O O Hf Hf O O O O O O O Gd O Sr Gd O Sr Gd Gd O O O O Gd O O Gd O O", "tags": "1000100101101101111100110000111110100111001011001001100111001011001001112222122121212212112222211222212112121122122112121111112121122112221111111111111111111111111", "positions_angstrom": [[10.47, 4.515, 9.652], [0.858, 0.258, 6.459], [0.683, 7.931, 6.111], [0.767, 7.976, 7.741], [4.988, 2.278, 11.39], [5.648, 7.048, 6.365], [1.409, 3.101, 6.524], [4.546, 6.182, 9.944], [6.904, 7.275, 5.313], [0.505, 2.279, 12.31], [8.55, 9.106, 11.702], [8.52, 2.298, 7.986], [4.37, 10.454, 10.056], [6.462, 0.038, 11.546], [2.857, 6.079, 7.83], [10.095, 3.645, 12.399], [9.933, 8.431, 11.142], [5.475, 1.002, 10.583], [9.787, 6.863, 10.917], [2.111, 9.239, 9.875], [10.346, 3.455, 6.266], [1.143, 9.414, 5.577], [1.57, 2.284, 13.515], [6.188, 7.721, 13.571], [4.306, 6.373, 5.709], [8.108, 4.556, 6.765], [7.948, 8.412, 7.398], [8.141, 2.042, 5.513], [6.41, 7.809, 11.916], [7.558, 2.507, 9.256], [8.228, 4.931, 11.249], [1.965, 6.744, 10.325], [2.165, 7.468, 11.757], [8.178, 8.204, 5.777], [7.005, 9.056, 11.061], [1.36, 10.481, 7.981], [1.685, 6.778, 5.583], [1.103, 2.393, 10.756], [6.737, 9.084, 9.466], [2.698, 0.468, 12.0], [8.206, 0.493, 6.067], [6.148, 6.028, 7.513], [8.557, 3.499, 11.976], [6.993, 0.261, 7.161], [7.323, 6.908, 14.417], [3.133, 9.876, 10.941], [1.627, 2.932, 8.111], [8.802, 3.104, 6.59], [10.078, 9.221, 9.741], [5.395, 8.51, 7.095], [6.852, 3.969, 9.016], [8.313, 2.465, 10.689], [0.773, 8.419, 12.103], [9.749, 0.4, 6.581], [2.838, 5.842, 6.236], [1.312, 3.519, 9.613], [9.328, 5.545, 10.171], [3.42, 8.503, 11.809], [6.639, 9.308, 7.83], [1.596, 1.596, 5.891], [3.59, 5.733, 13.873], [2.412, 4.269, 5.951], [2.373, 6.433, 12.975], [6.367, 1.441, 9.315], [9.667, 7.594, 5.587], [8.064, 9.692, 5.072], [3.091, 5.888, 9.449], [0.899, 9.18, 8.832], [7.376, 5.182, 8.082], [8.444, 6.034, 8.914], [5.852, 4.888, 16.347], [2.656, 4.362, 9.904], [4.584, 6.822, 21.851], [4.254, 8.572, 23.662], [3.105, 10.322, 23.236], [7.063, 5.072, 23.616], [8.401, 5.005, 19.436], [9.507, 8.575, 23.659], [7.105, 10.326, 21.656], [3.084, 1.838, 19.395], [0.442, 1.572, 22.13], [6.046, 10.165, 18.126], [5.698, 5.072, 22.138], [8.51, 8.452, 19.8], [3.108, 3.322, 23.234], [1.81, 5.078, 23.612], [0.631, 1.591, 20.07], [7.111, 6.816, 21.654], [6.209, 1.506, 20.01], [7.405, 10.103, 19.588], [4.581, 3.322, 21.843], [4.58, 10.325, 21.852], [9.833, 6.826, 21.846], [1.809, 1.572, 23.602], [9.506, 5.078, 23.663], [1.96, 10.393, 19.47], [6.106, 6.852, 17.977], [8.361, 6.823, 23.239], [5.696, 1.574, 22.141], [9.504, 1.568, 23.658], [8.36, 3.323, 23.244], [5.317, 3.332, 18.387], [1.856, 3.326, 21.65], [1.688, 3.311, 19.556], [4.73, 5.26, 18.105], [7.112, 3.323, 21.658], [3.531, 10.242, 18.12], [9.832, 3.326, 21.854], [8.755, 10.52, 18.278], [5.026, 10.292, 15.432], [9.826, 10.322, 21.841], [7.065, 8.572, 23.608], [9.894, 5.201, 18.043], [1.856, 10.32, 21.649], [1.86, 6.822, 21.65], [6.999, 3.433, 19.521], [7.427, 6.847, 19.571], [4.25, 1.577, 23.662], [4.681, 8.574, 18.428], [3.108, 6.821, 23.237], [3.462, 6.924, 17.952], [4.786, 1.336, 18.439], [2.026, 6.819, 19.511], [3.209, 8.503, 19.833], [0.601, 5.123, 20.01], [0.618, 8.678, 15.824], [0.447, 5.076, 22.135], [4.833, 6.836, 13.705], [1.813, 8.574, 23.606], [4.736, 8.536, 16.365], [0.753, 8.59, 19.875], [8.36, 10.322, 23.238], [7.062, 1.577, 23.617], [7.351, 6.185, 16.26], [5.991, 8.479, 20.039], [4.253, 5.068, 23.657], [0.446, 8.576, 22.131], [5.694, 8.574, 22.138], [0.882, 10.594, 17.865], [0.466, 3.487, 17.916], [5.87, 5.218, 19.935], [5.022, 1.557, 16.515], [3.276, 10.189, 14.75], [5.775, 1.38, 14.204], [8.497, 1.363, 15.43], [9.77, 1.617, 17.269], [0.794, 6.657, 17.896], [5.609, 4.758, 11.366], [7.82, 0.778, 13.404], [9.959, 1.045, 12.558], [1.036, 10.238, 13.956], [3.751, 2.06, 13.227], [6.816, 2.815, 15.822], [4.085, 4.322, 13.287], [8.686, 4.749, 16.385], [8.604, 6.943, 17.693], [7.896, 2.653, 17.985], [10.098, 8.72, 17.852], [7.56, 3.074, 13.145], [6.265, 9.26, 14.1], [2.59, 7.826, 15.96], [3.063, 5.783, 15.377], [3.053, 4.833, 19.209]]}, "run_times": ["melt and quench of 2 cells with the learned potential PET-MAD, 64 runs (163 atoms): 2,127 to 6,183 s each on 4 vCPUs (AMD EPYC, Intel Xeon).", "r²SCAN relaxation in VASP, 128 runs (163 atoms): 764 to 6,133 s each on 16 vCPUs (AMD EPYC, Intel Xeon).", "HSE06 single point in VASP, 4 runs (163 atoms): 1,410 to 1,821 s each on 16 vCPUs (AMD EPYC, Intel Xeon)."]}